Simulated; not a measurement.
{"formula": "Sr2PdPt4Sb3", "space_group": "P-4m2", "property": "plasma frequency and Fermi velocity", "method": {"name": "r²SCAN", "program": "The DFT code and BoltzTraP2 26.3.1", "known_error": "In our tests on 28 metals, its plasma frequencies missed the measured ones by 13% in the median and were mostly too high, most of all in the magnets Fe and FeSn, at 1.7 and 2.6 times the measured."}, "notes": ["BoltzTraP2 interpolated the bands from 228 irreducible k-points. The sums over the Fermi surface are at 300 K, without spin–orbit coupling. The plasma frequency is Drude's, unscreened. All electrons are taken to have one mean free path λ, which isn't calculated. Correlations that make electrons heavier are left out."], "structure": {"cell": {"a": 4.588, "c": 10.632}, "sites": [["Sr", "2g", 0, 0.5, 0.2425], ["Pd", "1a", 0, 0, 0], ["Pt", "1c", 0.5, 0.5, 0.5], ["Pt", "1d", 0, 0, 0.5], ["Pt", "2g", 0, 0.5, 0.8704], ["Sb", "1b", 0.5, 0.5, 0], ["Sb", "2g", 0, 0.5, 0.629]], "relaxed_in": "r²SCAN", "starting_structure": "a calculated one from the Alexandria database"}, "values": {"plasma_frequency_eV": 4.14, "rms_fermi_velocity_1e5_m_per_s": 5.41, "resistivity_times_mean_free_path_1e-16_ohm_m2": 16.1, "lowest_plasma_frequency_eV": 2.99, "highest_plasma_frequency_eV": 4.61, "resistivity_times_mean_free_path_along_best_axis_1e-16_ohm_m2": 13.3, "resistivity_times_mean_free_path_along_worst_axis_1e-16_ohm_m2": 27.8}, "ground_state": {"method": "r²SCAN", "program": "dft", "energy_above_hull_meV_per_atom": 24, "magnetic_order": "none"}, "notes_on_the_results": {"notes": ["The plasma frequency is 4.61 eV in the ab plane and 2.99 along c, with a root mean square of 4.14. On their own k-mesh, these sums have 0.50 states per eV and atom at the Fermi level.", "The resistivity times λ is 13.3 × 10⁻¹⁶ Ω m² in the ab plane and 27.8 along c, with a harmonic mean of 16.1."]}, "run_times": {"this_property": ["r²SCAN single point with band energies (10 atoms, 196 k-points, bands at 40 k-points): 35 s on 4 vCPUs (AMD EPYC).", "r²SCAN single point with band energies, 4 runs (10 atoms, 196 k-points): from 18 s (bands at 105 k-points) to 38 s (bands at 320 k-points) on 16 vCPUs (AMD EPYC), summing to 1.9 min.", "BoltzTraP2, band interpolation and Boltzmann transport, 3 runs (10 atoms, 7 bands): from 4 s (40 irreducible k-points) to 5 s (105 irreducible k-points) on 4 vCPUs (AMD EPYC), summing to 13 s.", "Together these used 34 vCPU-minutes."]}}